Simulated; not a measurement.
{"formula": "Sr6GaSi2", "space_group": "Immm", "property": "orbital make-up of the electronic states", "method": {"name": "r²SCAN, with Löwdin's projections of the states", "program": "our DFT code", "known_error": "In our tests on 61 crystals, our DFT code and VASP agreed within 0.05 eV on a centre and 1 point on a share nine times in ten, but another choice of orbitals often changes a share by 10 to 60% of itself, and typically moves a centre by 0.1 eV, or by 0.3 for an early metal's d and 0.7 for a metal's p."}, "notes": ["Our DFT code projects the states on free atoms' orbitals, made orthogonal by Löwdin's method, and our own script averages over energy, so counts and shares are approximate.", "A shell's centre is the mean energy of the middle 80% of its filled states, over all its element's atoms, and its marks are the means around their 10% and 90% points. Its count includes its share of the bonds, so a formally empty shell has one too.", "Energies are from the Fermi level, and states are counted down to −17 eV. A shell may have gaps between its marks, so its centre is a mean and needn't be a level. Weight in a distant band can pull a mark far out, and the centre too.", "Densities of states are of both spins, and are converged to about 5%, except beside narrow peaks and in dips. Those at the Fermi level are averaged over about 0.1 eV, so beside a steep edge they take in its tail.", "The rest of the states lies in shells that aren't named, such as most elements' outer s, or in no orbital, as between the atoms. Most metals' empty p shells aren't projected on, so their neighbours' counts and shares take in part of that weight.", "The empty d shell of Sr is projected on for the shares, and not for the counts.", "The d shell of Sr is wide enough to take in part of the neighbours' states, so its weight at the Fermi level can be too high."], "caution": "The crystal's structure or ground state is in some doubt; see the notes after the results.", "values": {"filled_shells": {"Ga 4s": {"electrons_per_atom": 1.7, "centre_eV": -5.25, "lower_mark_eV": -5.7, "upper_mark_eV": -3.5}, "Ga 4p": {"electrons_per_atom": 3.3, "centre_eV": -0.65, "lower_mark_eV": -1.9, "upper_mark_eV": -0.2}, "Si 3p": {"electrons_per_atom": 4.0, "centre_eV": -1.37, "lower_mark_eV": -2.9, "upper_mark_eV": -0.3}}, "states_at_the_fermi_level_per_eV_per_atom": 0.65, "mean_states_per_eV_per_atom_in_ranges_from_the_fermi_level": {"−1.5 to 0 eV": 0.83, "−0.3 to 0 eV": 0.96, "0 to 0.3 eV": 0.35, "0 to 1.5 eV": 0.5}, "shares_at_the_fermi_level_percent": {"Sr 4d": 53, "Si 3p": 24, "Ga 4p": 14, "the rest": 8}, "states_at_the_fermi_level_per_eV_per_atom_of_its_element": {"Sr 4d": 0.52, "Ga 4s": 0.021, "Ga 4p": 0.84, "Si 3p": 0.69}}, "structure": {"cell": {"a": 10.531, "b": 10.794, "c": 11.314}, "sites": [["Sr", "8l", 0, 0.1888, 0.2487], ["Sr", "8m", 0.32, 0, 0.3354], ["Sr", "8n", 0.2718, 0.1753, 0], ["Ga", "2a", 0, 0, 0], ["Ga", "2c", 0.5, 0.5, 0], ["Si", "4g", 0, 0.327, 0], ["Si", "4j", 0.5, 0, 0.1064]], "relaxed_in": "r²SCAN", "starting_structure": "a calculated one from the Alexandria database"}, "ground_state": {"method": "r²SCAN", "program": "our DFT code", "energy_above_hull_meV_per_atom": 79, "magnetic_order": "ferromagnetic"}, "notes_on_the_results": {"notes": ["Within 1.5 eV of the Fermi level the density of states, per eV and atom and averaged over about 0.1 eV, is highest (1.26) at −0.30 eV. It stays above half of that from −0.83 to +0.03 eV. Within 1.5 eV of the Fermi level it is lowest (0.21) at +0.45 eV.", "The remaining notes are on the crystal's structure and ground state.", "DFT often gives a metal weak moments that the real one lacks, so this one's may not be real."]}, "run_times": {"this_property": ["Our DFT code, r²SCAN single point with density of states, 2 runs (18 atoms, 5×5×5 k-mesh, 9×9×9 k-mesh for the density of states, spin-polarised): 2.9 min each on 16 vCPUs (AMD EPYC).", "Of these, the runs added for the analysis of the shells (methods run: r²SCAN) used 46 vCPU-minutes.", "Of these, the runs added for the analysis of the Fermi level (methods run: r²SCAN) used 46 vCPU-minutes.", "A calculation may also rest on runs that weren't added for it."]}}